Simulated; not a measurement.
{"formula": "Au2In2Se3S", "space_group": "C2", "property": "electric field gradients and quadrupole couplings", "method": {"name": "r²SCAN+rVV10", "program": "dft", "known_error": "These runs use's own PAW data, which differ from the ground state's."}, "notes": ["The gradients are for atoms at rest. Vzz is the tensor's principal value of largest size. A coupling is the size of eQVzz/h, for the isotope's tabulated quadrupole moment Q (Stone, IAEA, INDC(NDS)-0833, 2021). A site's number counts its element's sites in the structure's order.", "Spin–orbit coupling is left out, which can move the gradients at and beside Au and In. In our tests it moved some heavy elements' by next to nothing, and Bi's in Bi₂Se₃ by over half.", "The remaining notes are on the crystal's structure and ground state.", "The gap in r²SCAN+rVV10 is typically 20 to 30% too narrow, by our tests.", "With spin–orbit coupling a gap in r²SCAN+rVV10 is usually too narrow, so it needn't be nearer the real one than the gap without."], "caution": "Some of these results are doubtful; see the notes after them.", "values": {"sites": {"Au": {"Vzz_1e21_V_per_m2": -40.3, "asymmetry": 0.26, "Vzz_axis": "along its bonds to S and Se", "isotope": "197Au", "quadrupole_coupling_size_MHz": 533, "highest_NQR_line_MHz": 269}, "In": {"Vzz_1e21_V_per_m2": 8.86, "asymmetry": 0.84, "isotope": "115In", "quadrupole_coupling_size_MHz": 165, "highest_NQR_line_MHz": 26.0}, "Se1": {"Vzz_1e21_V_per_m2": -29.1, "asymmetry": 0.36}, "Se2": {"Vzz_1e21_V_per_m2": 7.47, "asymmetry": 0.86}, "S": {"Vzz_1e21_V_per_m2": -5.58, "asymmetry": 0.46, "isotope": "33S", "quadrupole_coupling_size_MHz": 9.36, "highest_NQR_line_MHz": 4.84}}}, "structure": {"cell": {"a": 12.524, "b": 6.088, "c": 6.197, "beta": 118.8}, "sites": [["Au", "4c", 0.1295, 0, 0.6977], ["In", "4c", 0.1294, 0.489, 0.3454], ["Se", "2a", 0, 0.2223, 0], ["Se", "4c", 0.269, 0.3067, 0.778], ["S", "2b", 0, 0.7012, 0.5]], "relaxed_in": "r²SCAN+rVV10", "starting_structure": "a calculated one from the Open Quantum Materials Database"}, "ground_state": {"method": "r²SCAN+rVV10", "program": "dft", "energy_above_hull_meV_per_atom": 67, "magnetic_order": "none"}, "notes_on_the_results": {"notes": ["By Löwdin's projections in the DFT code, Au's d orbitals hold 9.71 electrons, and dxy + dx²−y² − (dxz + dyz)/2 − dz² is +0.18, with z along the axis of Vzz. These counts move charge from anions to cations, so they compare only between sites with like neighbours, and to about 0.03 electron. A positive imbalance makes Vzz more positive, but uneven p orbitals, which aren't counted, often outweigh it.", "The gradient at Au is less sure than the known error says. Those of linear gold(I) were 11 to 38% too small, and those of square-planar gold(III) up to 1.9 mm/s off, most of all where the measured one is near zero.", "Where the asymmetry is near 1, Vzz's sign and axis say little.", "The remaining notes are on the crystal's structure and ground state.", "The crystal's relaxation moved far from the starting structure."]}, "run_times": {"this_property": ["r²SCAN+rVV10 single point with electric field gradients (8 atoms, 200 k-points): 82 s on 4 vCPUs (Intel Xeon).", "r²SCAN+rVV10 single point (8 atoms, 200 k-points): 43 s on 4 vCPUs (AMD EPYC).", "Together these used 8.3 vCPU-minutes."]}}